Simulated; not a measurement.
{"formula": "Rb6ZnCl8", "space_group": "R-3", "property": "relaxed structure and formation energy", "method": {"name": "r²SCAN+rVV10", "program": "dft"}, "notes": ["A learned potential took the relaxation's first steps, and DFT finished it. No distortion of lower symmetry was looked for, except any that an order of spins or orbitals brings, so the crystal may be unstable against one.", "The hull is built from a list of measured and predicted phases of these elements, in the same method. Most of those were relaxed by a learned potential and then loosely by DFT, which in a few left the potential's cell as it was.", "A label such as Cl1 counts that element's sites, in the structure's order.", "The formation energy is relative to bcc Rb, hcp Zn and Cl₂ molecules.", "Our list of phases has no other structure of this formula, so none was compared.", "The gap of a halide in r²SCAN+rVV10 is typically 25 to 35% too narrow, by our tests."], "structure": {"cell": {"a": 9.308, "c": 18.408}, "sites": [["Rb", "18f", 0.0216, 0.4094, 0.9173], ["Zn", "3a", 0, 0, 0], ["Cl", "6c", 0, 0, 0.3486], ["Cl", "18f", 0.0092, 0.2261, 0.078]], "relaxed_in": "r²SCAN+rVV10", "before_relaxation": {"source": "a guess, made by putting other elements into a known structure and scaling its cell", "space_group": "R-3", "cell": {"a": 9.521, "c": 18.901}, "sites": [["Rb", "18f", 0.0217, 0.4029, 0.9182], ["Zn", "3a", 0, 0, 0], ["Cl", "6c", 0, 0, 0.3451], ["Cl", "18f", 0.0113, 0.2303, 0.0784]]}}, "values": {"formation_energy_eV_per_atom": -2.086, "energy_above_hull_meV_per_atom": 66, "cohesive_energy_eV_per_atom": 3.23, "band_gap_eV": 4.9, "gap_is_direct": false, "least_direct_gap_eV": 4.93, "density_g_per_cm3": 3.11, "volume_Å3_per_atom": 30.69, "magnetic_order": "none", "dimensions_of_bonding": 3, "is_polar": false, "nearest_neighbours_Å": {"Zn–Cl": 2.51, "Rb–Cl": 3.2}, "neighbours": {"Rb": "7 Cl at 3.20 to 3.55 Å", "Zn": "6 Cl at 2.51 Å [ZnCl₆ octahedron]", "Cl1": "6 Rb (3 at 3.23 and 3 at 3.26 Å)", "Cl2": "1 Zn at 2.51 Å and 5 Rb at 3.20 to 3.55 Å"}, "shortest_distances_of_other_pairs_Å": {"Rb–Rb": 3.6}, "lowest_mixture_of_other_formulas": [{"formula": "Rb3ZnCl5", "space_group": "I4/mcm", "share_of_atoms": 0.6, "formation_energy_eV_per_atom": -2.065, "structure_is_by_analogy": true}, {"formula": "RbCl", "space_group": "Pm-3m", "share_of_atoms": 0.4, "formation_energy_eV_per_atom": -2.282, "structure_is_from": "the Materials Project"}], "energy_above_that_mixture_meV_per_atom": 66}, "notes_on_the_results": {"notes": ["The RbCl in the mixture lies 5 meV per atom below its usual form, which is in space group Fm-3m (COD 9009736).", "No moments survive from a start with parallel spins.", "The band gap is indirect, from a point near k = (0.2, 0, 1.4) to Γ. The least direct gap lies at Γ. Here k is in the reciprocal axes of the conventional cell."], "on_the_method": {"known_error": "On compounds with a large volume per atom in our tests, it missed measured formation enthalpies by 0.06 eV per atom and volumes by 1.7% on average. Its competing phases and elements may have used any of our builds. Put on one zero, their energies agreed within 0.13 meV per atom in nine of ten, but about one magnetic run in fifty ended in another state."}}, "run_times": {"relaxation_and_ground_state": ["The learned potential PET-MAD, first guess at the structure, which DFT may not use (15 atoms): 10 s on 4 vCPUs (Intel Xeon).", "r²SCAN+rVV10 single point (15 atoms, 3×3×3 k-mesh, spin-polarised): 8 s on 4 vCPUs (AMD EPYC).", "r²SCAN+rVV10 single point (15 atoms, 80 k-points): 7 s on 16 vCPUs (Intel Xeon).", "r²SCAN+rVV10 relaxation (15 atoms, 3×3×3 k-mesh, 5 steps): 6 s on 16 vCPUs (Intel Xeon).", "r²SCAN+rVV10 single point with band energies, 2 runs (15 atoms, 3×3×3 k-mesh): 11 s (bands at 44 k-points) and 19 s (bands at 18 k-points) on 16 vCPUs (Intel Xeon).", "Together these used 13 vCPU-minutes."]}}